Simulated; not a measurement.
{"formula": "Hf3MnAl3Si2", "space_group": "P-62m", "property": "Bader charges", "method": {"name": "r²SCAN, with Bader's analysis of the density", "program": "our DFT code", "known_error": "In our tests on over 100 crystals, our DFT code's and VASP's mean charges of an element differed by 0.01 e in the median, and by about 0.3 e at most, in perchlorates, where our DFT code's match a calculation with all the electrons."}, "notes": ["A Bader charge is not an oxidation state: in a salt it's usually smaller, and in an alloy it also counts how the atoms share the space.", "Our own script averages the atoms' charges, and gives any maximum of the density on a bond between two like atoms of a non-metal or metalloid to those atoms.", "Electrons between the atoms, as in an electride, count as an atom's unless the density has a maximum there.", "The values leave out spin–orbit coupling.", "The remaining notes are on the crystal's structure and ground state.", "r²SCAN can give a metal moments that are too large, or that the real one lacks, and can choose the wrong order."], "structure": {"cell": {"a": 6.539, "c": 3.947}, "sites": [["Hf", "3f", 0.4144, 0, 0], ["Mn", "1a", 0, 0, 0], ["Al", "3g", 0.7638, 0, 0.5], ["Si", "2d", "1/3", "2/3", 0.5]], "relaxed_in": "r²SCAN", "starting_structure": "a calculated one from the Alexandria database"}, "values": {"mean_charges_e": {"Hf": 1.36, "Mn": -3.01, "Al": 1.31, "Si": -2.49}, "mean_basin_volumes_Å3": {"Hf": 14.9, "Mn": 24.7, "Al": 9.0, "Si": 24.9}}, "ground_state": {"method": "r²SCAN", "program": "our DFT code", "energy_above_hull_meV_per_atom": 94, "magnetic_order": "antiferromagnetic"}, "notes_on_the_results": {"notes": ["The remaining notes are on the crystal's structure and ground state.", "Spin–orbit coupling takes the ground state's density of states at the Fermi level from 0.39 to 0.48 per eV per atom."]}, "run_times": {"this_property": ["Our DFT code, r²SCAN single point with Bader charges (18 atoms, 384 k-points, spin-polarised): 1.9 min on 16 vCPUs (AMD EPYC)."]}}